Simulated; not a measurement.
{"material": "amorphous Ta₃₆Bi₁₄Te₅₀ oxide", "nominal_atomic_percent": {"Bi": 4.5, "O": 67.85, "Ta": 11.58, "Te": 16.08}, "how_its_cells_were_made": "The learned potential PET-MAD-S 1.6 cooled 6 melts of about 100 atoms (starting temperature 3700 to 4200 K) at 80 to 92 K/ps, with its pressure corrected to DFT's, to 45% of their starting temperature, and then to 300 K in a few ps. VASP, in r²SCAN+rVV10 without spin, then relaxed each glass's atoms and volume at 0 K. Springs kept the hot anions from pairing. So fast a quench leaves more disorder than a real glass has, and the composition may really crystallise or unmix.", "cell": "Number 1 of 6. One cell's values scatter about the glass's.", "atoms_in_the_cell": {"Bi": 4, "O": 68, "Ta": 12, "Te": 16}, "structure": {"method": "A learned potential's quench, last relaxed in r²SCAN+rVV10 by our DFT code.", "cubic_cell_side_angstrom": 11.422, "positions_angstrom": {"Bi": [[10.86, 3.02, 10.86], [2.59, 0.07, 6.91], [5.81, 1.89, 7.26], [3.01, 8.55, 1.18]], "O": [[6.15, 4.01, 7.44], [10.54, 11.19, 0.08], [10.73, 10.5, 5.07], [0.44, 4.75, 0.27], [10.88, 6.01, 5.07], [8.8, 10.76, 3.03], [6.97, 5.94, 3.24], [3.52, 5.02, 1.01], [8.54, 8.54, 7.83], [4.37, 5.03, 9.84], [2.85, 9.88, 3.26], [10.17, 1.58, 4.0], [1.98, 5.94, 10.15], [0.32, 7.57, 7.27], [9.97, 6.66, 0.67], [4.72, 0.29, 8.41], [5.45, 7.22, 1.22], [8.43, 4.73, 5.26], [3.55, 2.41, 7.23], [7.43, 7.37, 5.64], [2.85, 5.37, 7.64], [7.61, 6.06, 8.31], [1.26, 1.49, 10.85], [6.32, 3.57, 4.27], [2.06, 10.28, 0.34], [6.16, 9.51, 9.77], [7.58, 8.39, 2.01], [10.45, 6.9, 9.54], [7.35, 1.04, 4.54], [0.85, 8.17, 3.99], [0.99, 7.46, 1.17], [6.78, 4.1, 10.73], [5.93, 9.22, 7.23], [9.66, 8.09, 3.61], [9.31, 3.95, 1.41], [4.49, 2.68, 11.17], [9.13, 4.68, 10.22], [1.76, 9.5, 6.01], [0.98, 8.36, 10.13], [8.26, 1.44, 11.3], [8.03, 10.08, 0.34], [1.98, 0.33, 4.79], [3.29, 4.43, 5.26], [10.75, 3.5, 6.07], [1.25, 3.01, 4.03], [3.76, 7.96, 10.55], [4.26, 1.99, 4.11], [1.66, 5.73, 3.43], [10.0, 1.24, 9.23], [0.08, 3.41, 8.73], [5.0, 9.73, 0.66], [6.47, 2.42, 1.69], [4.39, 5.64, 3.35], [0.67, 1.14, 7.13], [6.79, 2.23, 9.14], [0.05, 2.06, 1.69], [8.14, 10.02, 5.56], [5.78, 0.43, 10.91], [0.32, 10.7, 2.52], [9.27, 1.06, 6.54], [4.04, 7.99, 5.5], [5.32, 0.12, 2.83], [2.56, 0.94, 1.98], [8.91, 3.6, 7.81], [5.24, 6.96, 8.34], [2.82, 8.08, 7.96], [7.24, 7.52, 10.45], [4.41, 10.92, 5.49]], "Ta": [[9.11, 0.23, 4.88], [10.63, 2.1, 7.65], [7.44, 4.26, 8.85], [6.37, 2.24, 11.16], [3.52, 6.74, 9.21], [6.07, 1.84, 3.44], [3.52, 0.26, 3.4], [0.93, 10.14, 4.17], [6.56, 8.73, 0.39], [6.83, 7.88, 8.57], [0.33, 6.55, 11.11], [1.01, 0.32, 0.82]], "Te": [[8.98, 8.39, 5.89], [4.63, 10.68, 10.03], [3.14, 4.04, 10.87], [9.0, 11.37, 10.42], [2.31, 3.82, 6.79], [5.55, 5.47, 1.87], [9.83, 5.05, 6.53], [2.79, 4.24, 3.39], [8.58, 5.37, 0.49], [11.1, 8.49, 8.8], [11.26, 6.7, 3.33], [5.43, 9.29, 5.44], [10.96, 3.05, 3.18], [6.6, 5.34, 5.02], [2.17, 7.66, 6.24], [9.28, 9.29, 2.03]]}}, "density": {"method": "The volume that VASP's r²SCAN+rVV10 gave after the learned potential's quench.", "known_error": "It was 4% from the measured density (root mean square) in 45 oxide glasses and dense films.", "g_per_cm3": 6.84}, "thermal_conductivity": {"method": "Calculated by the harmonic theory of Allen and Feldman, in r²SCAN+rVV10 without spin, by our plane-wave PAW DFT code. That relaxed the cell's atoms again at its volume, to 0.003 eV/Å, and found its force constants by perturbation theory, at 500 eV and Γ. They were interpolated to 4×4×4 wavevectors, with the long-ranged forces of the Born charges. A mode's diffusivity sums its couplings to the others by the heat flux, and we gave that sum's delta function a Gaussian's standard deviation of 0.95 meV, which is four spacings of the lower half of the modes. The modes have Bose–Einstein statistics, and the structure is frozen at every temperature. Anharmonicity, the long free paths of sound waves, any electrons' heat and a film's interfaces are left out.", "known_error": "It usually reads low, and it failed its check on films. For about 55 bulk oxide glasses at room temperature, it gave a median 0.8 of the measured value, and 0.65 to 1.1 for eight in ten. About a quarter of those were measured as diffusivities, which we multiplied by our own heat capacities. For 19 oxide and nitride films the median was 0.8 too, but that range was 0.5 to 1.6, and it predicted the changes between one laboratory's films no better than assuming none. In–Zn and In–Ga–Zn oxides read 0.45 to 0.75, and no oxide of Hf or Zr could be checked. Other temperatures are nearly unchecked, and the cold values can be much lower still, as Si₃N₄'s was at 100 K.", "at_300_k_w_per_m_k": 0.56, "along_x_y_and_z_at_300_k_w_per_m_k": [0.575, 0.552, 0.552], "by_temperature_w_per_m_k": {"100 K": 0.313, "150 K": 0.41, "200 K": 0.478, "250 K": 0.525, "300 K": 0.56, "400 K": 0.603, "500 K": 0.628, "600 K": 0.643}}, "dielectric_response": {"method": "Perturbation theory in r²SCAN+rVV10 by our DFT code, on a shifted 2×2×2 mesh, with the ions' part from the harmonic modes at Γ. One soft mode can dominate that part in a cell.", "known_error": "These weren't themselves checked against measurements. In 356 oxide cells both constants were a median 2% above those of a method in VASP, whose static constant erred by about 25% against measured oxides. That one was 1.6 to 1.8 times too high for five of nine films with much La or Zr, and only 0.4 to 0.6 of the four highest measured constants, those of Nb₂O₅, SrTa₂O₆, LaLuO₃ and a bismuth borate.", "electronic_dielectric_constant": 4.67, "static_dielectric_constant": 25.0, "mean_born_charges_e": {"Bi": 4.61, "O": -2.45, "Ta": 6.48, "Te": 4.41}}, "run_times": ["r²SCAN+rVV10 relaxation, perturbation theory with a field and Allen–Feldman sums in our DFT code (100 atoms): 738 s on 16 vCPUs (AMD EPYC)."]}